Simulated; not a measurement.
{"material": "amorphous Sr₀.₇Dy₀.₃O₁.₁₅ on 4H-SiC", "family": "amorphous insulators on GaN and silicon carbide", "design": {"channel": "4H-SiC", "host": "Sr", "guest": "Dy", "share": 0.3, "nitrogen": 0}, "what": "band alignment of amorphous Sr₀.₇Dy₀.₃O₁.₁₅ on 4H-SiC(0001)", "method": "The line-up is the mean of 10 stacks in r²SCAN, and the insulator's edges are the median of 6 vibrating cells in dielectric-dependent PBE0. All were quenched with the learned potential PET-MAD. The channel's edges are HSE06's, with spin–orbit coupling. The code is our DFT code, but for the channel's lattice and spin–orbit shift and the permittivity, which are VASP's. The interfaces are abrupt, with no interlayer. A stack has a gap if r²SCAN gives it over 0.3 eV at its one k-point. The others are averaged in, and the barriers are unsound if they are the majority. The optical permittivity is from r²SCAN in VASP.", "check_against_measurements": {"summary": "Barriers for holes were compared with 18 photoemission values from three groups, mostly of simple oxides on GaN. A change of insulator within one group's values was 0.63 eV off, against 1.03 eV for predicting no change, but among the metal oxides alone it was hardly better than predicting no change. Barriers for electrons failed the same check (1.6 eV off, no better than no change), and oxynitrides, the interface's own dipole and the other properties are unchecked.", "properties": {"barrier for holes": {"bar": "missed, with an error in a change of 0.63 eV, where 0.5 was allowed and predicting no change gives 1.03", "least_change_taken_as_resolved": "0.65 eV"}}, "failed": {"barrier for electrons": "an error in a change of 1.63 eV, against a bar of 0.50 and 1.60 for predicting no change"}}, "known_limit": "Against 12 measured cases on GaN and SiC, ten of this method's conduction edges were within about 0.8 eV, as often high as low. MgO's was about 3 eV too low, and that of an oxide of Al and Ti 1.5 eV too high. So a change in the barrier for electrons between insulators was no better than predicting none. Where our DFT code holds a lanthanide's 4f shell in the core, it uses pslibrary's PAW files with an added f projector. That projector was set by agreement with VASP, so a repeat in VASP isn't wholly independent.", "caveats": ["The learned potential treated Dy as Y. DFT has Dy with its 4f shell in the core, so the edges leave out any 4f levels.", "By our own rule, a cell is partly crystallised if its cations' strongest Bragg peak is over half a perfect crystal's. Glassy ones have 0.15 to 0.4 of it, and some lie between.", "The hybrid's gaps of these glasses can miss those of real films by about 2 eV either way. Silica's is 9.9 eV against a measured 8.9 (Afanas'ev and Stesmans, 2000), and MgO's barriers on GaN are 2.3 eV for holes and 0.1 for electrons, against a measured 1.2 and 2.8 (Supardan and colleagues, 2019)."], "percent_of_stacks_with_a_gap": 100.0, "channel_gap_ev": 3.137, "values": {"electron_barrier_ev": -0.61, "hole_barrier_ev": 1.929, "insulator_gap_ev": 4.455}, "standard_errors_of_sampling": {"electron_barrier_ev": 0.229, "hole_barrier_ev": 0.211, "insulator_gap_ev": 0.145}, "partly_crystallised_but_counted_with_the_rest": {"stacks": "0 of 10", "cells_of_the_glass": "0 of 6"}, "definitions": "The barrier for holes is the channel's valence edge less the insulator's, and that for electrons is the insulator's conduction edge less the channel's. By our own rule, the glass's valence edge passes over one filled level for every 20 anions, which in oxides usually puts it 0.2 to 0.7 eV under the highest, and with nitrogen can put it further. Its conduction edge passes over up to as many empty levels that are spread over fewer than ten atoms.", "run_times": ["r²SCAN and HSE06 on the channel's crystal in our DFT code (8 atoms): 8 s on 16 vCPUs (Intel Xeon).", "melt, quench and vibrations of the glass with PET-MAD, 6 runs (99 atoms): 1,023 to 1,718 s each on 4 vCPUs (AMD EPYC, Intel Xeon).", "r²SCAN relaxation of the glass in our DFT code, 6 runs (99 atoms): 193 to 732 s each on 16 vCPUs (Intel Xeon).", "levels of the glass in our DFT code, once with HSE06 and twice with dielectric-dependent PBE0, 6 runs (99 atoms): 386 to 774 s each on 16 vCPUs (Intel Xeon).", "melt and quench of the insulator on the channel with PET-MAD, 10 runs (266 atoms): 565 to 1,696 s each on 16 vCPUs (AMD EPYC, Intel Xeon).", "r²SCAN relaxation of the stack in our DFT code, 10 runs (362 atoms): 234 to 939 s each on 16 vCPUs (AMD EPYC, Intel Xeon)."]}